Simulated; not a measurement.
{"formula": "Au4Ga2Sn", "space_group": "Cmmm", "property": "electric field gradients and quadrupole couplings", "method": {"name": "r²SCAN", "program": "dft", "known_error": "These runs use's own PAW data, which differ from the ground state's."}, "notes": ["The gradients are for atoms at rest. Vzz is the tensor's principal value of largest size. A coupling is the size of eQVzz/h, for the isotope's tabulated quadrupole moment Q (Stone, IAEA, INDC(NDS)-0833, 2021). A site's number counts its element's sites in the structure's order.", "Spin–orbit coupling is left out, which can move the gradients at and beside Au and Sn. In our tests it moved some heavy elements' by next to nothing, and Bi's in Bi₂Se₃ by over half."], "caution": "Some of these results are doubtful; see the notes after them.", "values": {"sites": {"Au1": {"Vzz_1e21_V_per_m2": 11.3, "asymmetry": 0.68, "Vzz_axis": "along c", "isotope": "197Au", "quadrupole_coupling_size_MHz": 150, "highest_NQR_line_MHz": 80.3}, "Au2": {"Vzz_1e21_V_per_m2": -2.17, "asymmetry": 0.41, "Vzz_axis": "along a", "isotope": "197Au", "quadrupole_coupling_size_MHz": 28.7, "highest_NQR_line_MHz": 14.8}, "Ga": {"Vzz_1e21_V_per_m2": -9.22, "asymmetry": 0.37, "isotope": "69Ga", "quadrupole_coupling_size_MHz": 38.1, "highest_NQR_line_MHz": 19.5}, "Sn": {"Vzz_1e21_V_per_m2": -4.5, "asymmetry": 0.73}}}, "structure": {"cell": {"a": 7.6, "b": 10.097, "c": 3.562}, "sites": [["Au", "4g", 0.1949, 0, 0], ["Au", "4j", 0, 0.1951, 0.5], ["Ga", "4e", 0.25, 0.25, 0], ["Sn", "2c", 0.5, 0, 0.5]], "relaxed_in": "r²SCAN", "starting_structure": "a calculated one from the Alexandria database"}, "ground_state": {"method": "r²SCAN", "program": "dft", "energy_above_hull_meV_per_atom": 67, "magnetic_order": "none"}, "notes_on_the_results": {"notes": ["At Au2, a coarser mesh of k-points changes the gradient by 9%.", "By Löwdin's projections in the DFT code, Au1's d orbitals hold 9.66 electrons, and dxy + dx²−y² − (dxz + dyz)/2 − dz² is −0.08, with z along the axis of Vzz; Au2's d orbitals hold 9.63 electrons, and dxy + dx²−y² − (dxz + dyz)/2 − dz² is +0.03, with z along the axis of Vzz. These counts move charge from anions to cations, so they compare only between sites with like neighbours, and to about 0.03 electron. A positive imbalance makes Vzz more positive, but uneven p orbitals, which aren't counted, often outweigh it.", "The gradient at Au1 and Au2 is less sure than the known error says. Those of linear gold(I) were 11 to 38% too small, and those of square-planar gold(III) up to 1.9 mm/s off, most of all where the measured one is near zero.", "At Ga and Sn, a coarser mesh of k-points may change the gradient by up to a quarter, or by 0.04 × 10²¹ V/m² where it is small."]}, "run_times": {"this_property": ["r²SCAN single point with electric field gradients (7 atoms, 2,880 k-points): 39 s on 4 vCPUs (Intel Xeon).", "r²SCAN single point with electric field gradients on a coarser k-mesh as a check (7 atoms, 1,400 k-points): 56 s on 4 vCPUs (Intel Xeon).", "r²SCAN single point (7 atoms, 660 k-points): 21 s on 4 vCPUs (AMD EPYC).", "Together these used 7.7 vCPU-minutes."]}}